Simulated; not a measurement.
{"material": "amorphous SiO₂/largely crystalline HfO₂ with an oxide layer of 75% Ac and 25% Gd", "family": "dipole layers between amorphous silica and largely crystalline hafnia", "design": {"dopant": "Gd", "codopant": "Ac", "share": 75}, "added_cations_1e14_per_cm2": {"Ac": 5.44, "Gd": 1.81}, "method": "Learned potentials made this structure. NEP89 quenched the two films, and PET-MAD relaxed them, and then, with every mass set to 25 u, melted the middle of the stack at 5000 K, held it at 3200 K for 4.5 ps, cooled it to 1400 K in 9 ps and then to 100 K, and relaxed it. r²SCAN in VASP at 420 eV (PAW, Γ point, dipole correction) then relaxed it for up to 12 steps, towards 0.12 eV/Å. Atoms tagged 0 stayed where the potentials put them, and those tagged 2 moved as one body. A threshold shift is the vacuum step of a blank, which is the same stack with a layer of HfO₂, less this stack's. The learned potential is poor for open 4f shells, so it melted Y in place of Gd, and only the DFT relaxation tells the two apart. There Gd is trivalent, with its 4f electrons held in the core, so their levels are left out of the gap. Our DFT code has no PAW file of Eu, Gd or Yb with 4f in the core, so VASP calculated these cells. The undoped ones are our DFT code's.", "check_against_measurements": "This method missed its check: for six elements, differences between mean shifts were 0.32 V off, where 0.25 was allowed and predicting no change gives 0.44. That supports a large change's direction, and not its size. The other quantities are unchecked. No measured shift was compared for Ac. Measured with Gd alone, in other stacks: about −0.35 V from a cap of unknown dose, though +0.11 V without the gate's silicon overlayer (Caraveo-Frescas et al., Applied Physics Letters, 2012).", "limits": "There is no silicon channel, gate metal or fixed charge, and the layer was put at the interface by hand. The potentials have no explicit long-range electrostatics. PET-MAD's energies favour large dipoles more than r²SCAN's do, so it probably exaggerates differences between layers. The slab's free faces can set its gap. The melt's height is fixed by an assumed volume for each oxide, which the added thickness mostly repeats.", "note": "This is one small glass. Its step scatters from glass to glass by 0.6 to 1.2 V, depending on the layer, so only the mean of many is a prediction. A state's shares are of its weight inside VASP's PAW spheres, and another division would give other shares.", "zero_of_the_shifts": "The blank only adds HfO₂ to HfO₂, which should shift nothing, yet its vacuum step lies 0.26 ± 0.05 V from that of the stack with no layer, for an unknown cause. So the zero of these shifts is unsure by about that much, and those from the blank were mostly more negative than the measured ones.", "threshold_shift_of_all_cells_V": {"mean": -0.62, "standard_error": 0.065, "cells": 128, "mean_from_the_stack_with_no_layer": -0.355}, "r2SCAN": {"vacuum_step_hafnia_less_silica_eV": -1.7, "slab_gap_eV": 4.03, "highest_filled_state_shares": {"Si": 0.0, "O": 0.92, "Hf": 0.05, "Ac": 0.03, "Gd": 0.0}, "lowest_empty_state_shares": {"Si": 0.0, "O": 0.15, "Hf": 0.85, "Ac": 0.0, "Gd": 0.0}, "threshold_shift_V": -0.079, "largest_force_left_eV_per_angstrom": 0.38, "dopants": {"Ac": {"effective_coordination_number": 5.72, "oxygen_bond_angstrom": 2.534, "share_of_its_oxygens_on_Si": 0.45, "share_of_its_oxygens_on_Hf": 0.55}, "Gd": {"effective_coordination_number": 5.14, "oxygen_bond_angstrom": 2.285, "share_of_its_oxygens_on_Si": 0.3, "share_of_its_oxygens_on_Hf": 0.6}}, "Si_O_Si_bridges": 42, "oxygens_on_one_Si": 12, "O_O_bonds": 0}, "structure_from_the_learned_potentials": {"cell_angstrom": [10.5, 10.5, 30.0], "elements": "Si O O Si O O O O O O O O O O Si O O O O Si O Si O Si O O O Si O O Si O Si Si O O O O O Si O O Si Si Si Si Si O O O O O O Si Si O O O Si Si Si Si O O O O O O Si Si O O O O O Hf O O Hf Hf O O O Hf Hf O Hf O Hf O O Hf O O O O O O O O O O Hf Hf O Hf O Hf Hf Hf O O Hf O O O O O O O O Hf O O O O O O Hf O O Hf O Hf Hf O Hf O Hf Hf Hf O O O O O O O Ac O O O O O Ac Ac O Gd Ac O Ac Ac O Gd", "tags": "01100000110010110111111101010010011001101110101111100110110000110000011012222112121222122211122222122121112111112111221112112121122211112221212211111111111111111111", "positions_angstrom": [[5.218, 5.362, 8.166], [0.972, 6.55, 12.227], [8.454, 3.903, 9.58], [4.324, 3.213, 6.277], [1.137, 1.319, 6.093], [6.629, 0.207, 6.295], [0.399, 10.289, 8.247], [4.559, 6.758, 7.607], [1.905, 2.529, 10.732], [1.336, 4.069, 12.962], [2.836, 3.386, 5.635], [2.194, 7.564, 6.823], [0.747, 8.402, 10.368], [7.838, 1.337, 8.412], [1.062, 2.954, 9.414], [9.564, 6.384, 10.304], [4.456, 1.588, 6.406], [8.845, 9.0, 9.803], [7.425, 7.319, 11.554], [10.021, 9.665, 13.587], [5.281, 5.417, 9.753], [4.718, 9.578, 9.55], [4.174, 10.075, 10.963], [4.612, 5.582, 11.225], [0.028, 6.51, 5.674], [1.799, 1.777, 18.634], [10.154, 7.907, 7.828], [10.354, 7.348, 11.368], [5.563, 3.87, 5.401], [4.366, 4.037, 7.699], [1.168, 5.594, 13.593], [4.326, 9.26, 6.454], [7.028, 4.199, 6.103], [9.602, 5.05, 9.327], [8.445, 4.981, 12.574], [3.38, 8.829, 8.819], [7.637, 2.713, 6.311], [6.086, 8.645, 9.716], [3.954, 7.007, 11.466], [1.472, 2.885, 6.371], [7.071, 6.495, 14.179], [7.22, 9.889, 11.705], [7.424, 8.678, 10.639], [0.607, 7.782, 6.504], [6.491, 5.401, 15.312], [0.201, 0.11, 6.625], [7.884, 0.762, 12.189], [5.838, 5.308, 12.247], [1.11, 9.874, 13.803], [7.025, 1.569, 13.279], [3.197, 2.254, 13.059], [1.792, 2.91, 7.963], [9.182, 0.542, 6.314], [7.253, 6.037, 12.566], [8.622, 2.268, 9.519], [9.522, 5.233, 7.724], [3.544, 4.394, 11.498], [10.218, 2.04, 9.337], [10.381, 8.952, 9.06], [7.81, 1.194, 6.811], [5.103, 0.162, 6.847], [3.623, 8.076, 7.393], [0.575, 4.477, 9.687], [8.132, 1.766, 10.96], [5.194, 0.178, 8.455], [0.514, 9.245, 5.79], [6.644, 5.122, 7.398], [0.252, 3.848, 5.898], [9.777, 5.136, 6.137], [2.503, 3.295, 12.057], [2.395, 6.28, 14.375], [8.309, 4.967, 5.415], [9.335, 1.838, 18.5], [5.498, 8.517, 22.774], [5.499, 5.798, 22.59], [2.001, 7.052, 24.172], [2.0, 5.799, 22.59], [7.457, 9.152, 17.13], [9.16, 5.805, 20.357], [5.496, 1.797, 24.163], [7.373, 9.809, 20.913], [3.746, 0.504, 24.528], [3.822, 9.889, 20.934], [7.247, 9.635, 23.06], [0.248, 4.39, 23.078], [1.995, 3.272, 22.781], [3.985, 8.63, 19.216], [7.245, 2.944, 24.598], [8.995, 1.797, 24.166], [8.998, 3.275, 22.785], [7.32, 1.398, 16.478], [3.582, 3.028, 18.524], [5.166, 1.759, 18.317], [7.247, 8.199, 24.594], [1.991, 0.548, 22.577], [9.002, 5.803, 22.596], [8.995, 0.55, 22.577], [2.0, 8.519, 22.774], [10.084, 1.732, 15.724], [0.246, 2.944, 24.599], [5.496, 0.546, 22.576], [9.314, 4.527, 18.827], [3.748, 4.387, 23.07], [1.985, 0.622, 20.457], [0.251, 4.517, 20.928], [5.366, 5.633, 20.381], [3.749, 8.2, 24.593], [1.952, 5.714, 20.487], [9.074, 0.337, 16.817], [0.288, 3.144, 19.215], [5.793, 7.463, 19.718], [7.226, 1.866, 20.293], [5.499, 7.051, 24.173], [2.124, 9.511, 19.147], [3.315, 6.773, 19.465], [3.673, 1.912, 20.439], [7.245, 0.502, 24.533], [3.751, 5.755, 24.545], [5.6, 9.934, 19.023], [9.366, 0.489, 12.851], [3.185, 3.101, 16.613], [3.749, 9.635, 23.056], [7.253, 4.979, 20.76], [0.244, 1.888, 20.746], [7.249, 5.756, 24.55], [3.692, 4.696, 21.029], [8.999, 8.522, 22.782], [8.65, 7.234, 19.019], [8.993, 0.755, 20.46], [5.498, 3.271, 22.779], [0.256, 5.756, 24.553], [1.995, 1.797, 24.165], [9.057, 9.883, 18.934], [5.439, 0.912, 20.432], [7.325, 8.733, 19.138], [0.233, 9.865, 20.868], [0.25, 9.637, 23.058], [0.243, 0.502, 24.534], [9.001, 7.054, 24.178], [0.315, 8.668, 18.891], [7.248, 4.389, 23.075], [0.419, 7.046, 20.301], [3.746, 2.945, 24.594], [0.253, 8.2, 24.592], [0.705, 7.268, 17.481], [4.307, 0.6, 15.255], [5.086, 4.479, 18.771], [10.393, 5.499, 14.599], [9.264, 7.125, 16.08], [9.753, 8.354, 12.542], [5.257, 5.963, 16.113], [6.301, 3.902, 14.704], [4.029, 8.618, 17.258], [1.92, 4.442, 18.869], [8.815, 3.341, 14.22], [1.899, 0.992, 15.925], [7.853, 5.106, 16.233], [5.609, 10.466, 16.837], [7.231, 3.276, 18.089], [0.37, 9.953, 17.184], [2.816, 8.768, 12.248], [3.024, 6.268, 16.698], [9.232, 9.423, 14.992], [5.077, 2.204, 14.079]]}, "structure_after_r2SCAN": {"cell_angstrom": [10.5, 10.5, 30.0], "elements": "Si O O Si O O O O O O O O O O Si O O O O Si O Si O Si O O O Si O O Si O Si Si O O O O O Si O O Si Si Si Si Si O O O O O O Si Si O O O Si Si Si Si O O O O O O Si Si O O O O O Hf O O Hf Hf O O O Hf Hf O Hf O Hf O O Hf O O O O O O O O O O Hf Hf O Hf O Hf Hf Hf O O Hf O O O O O O O O Hf O O O O O O Hf O O Hf O Hf Hf O Hf O Hf Hf Hf O O O O O O O Ac O O O O O Ac Ac O Gd Ac O Ac Ac O Gd", "tags": "01100000110010110111111101010010011001101110101111100110110000110000011012222112121222122211122222122121112111112111221112112121122211112221212211111111111111111111", "positions_angstrom": [[5.218, 5.362, 8.166], [1.047, 6.491, 12.047], [8.447, 3.882, 9.519], [4.324, 3.213, 6.277], [1.137, 1.319, 6.093], [6.629, 0.207, 6.295], [0.399, 10.289, 8.247], [4.559, 6.758, 7.607], [2.012, 2.44, 10.649], [1.488, 4.026, 12.733], [2.836, 3.386, 5.635], [2.194, 7.564, 6.823], [0.796, 8.407, 10.294], [7.838, 1.337, 8.412], [1.075, 2.908, 9.416], [9.605, 6.417, 10.165], [4.456, 1.588, 6.406], [8.847, 9.023, 9.751], [7.443, 7.239, 11.382], [10.134, 9.631, 13.28], [5.389, 5.282, 9.74], [4.734, 9.548, 9.534], [4.283, 9.968, 10.993], [4.782, 5.34, 11.24], [0.028, 6.51, 5.674], [2.303, 1.704, 18.101], [10.154, 7.907, 7.828], [10.439, 7.317, 11.235], [5.563, 3.87, 5.401], [4.366, 4.037, 7.699], [1.279, 5.528, 13.374], [4.326, 9.26, 6.454], [7.028, 4.199, 6.103], [9.612, 5.02, 9.315], [8.678, 4.905, 12.197], [3.38, 8.829, 8.819], [7.637, 2.713, 6.311], [6.107, 8.595, 9.593], [3.967, 6.676, 11.432], [1.472, 2.885, 6.371], [7.534, 6.409, 13.972], [7.201, 9.806, 11.63], [7.432, 8.625, 10.531], [0.607, 7.782, 6.504], [6.834, 5.428, 15.142], [0.201, 0.11, 6.625], [7.849, 0.688, 12.095], [6.044, 5.177, 12.251], [1.232, 9.796, 13.427], [7.078, 1.487, 13.236], [3.133, 2.07, 13.133], [1.792, 2.91, 7.963], [9.182, 0.542, 6.314], [7.488, 5.938, 12.369], [8.616, 2.26, 9.509], [9.522, 5.233, 7.724], [3.934, 3.987, 11.603], [10.218, 2.008, 9.386], [10.381, 8.952, 9.06], [7.81, 1.194, 6.811], [5.103, 0.162, 6.847], [3.623, 8.076, 7.393], [0.566, 4.417, 9.725], [8.066, 1.779, 10.93], [5.194, 0.178, 8.455], [0.514, 9.245, 5.79], [6.644, 5.122, 7.398], [0.252, 3.848, 5.898], [9.777, 5.136, 6.137], [2.636, 3.091, 12.009], [2.483, 6.298, 14.106], [8.309, 4.967, 5.415], [9.832, 1.788, 18.078], [5.998, 8.45, 22.252], [6.0, 5.731, 22.067], [2.502, 6.985, 23.649], [2.501, 5.732, 22.067], [7.861, 8.907, 16.743], [9.684, 5.714, 19.852], [5.996, 1.73, 23.64], [7.829, 9.766, 20.445], [4.246, 0.437, 24.005], [4.311, 9.821, 20.446], [7.747, 9.568, 22.537], [0.749, 4.322, 22.555], [2.496, 3.205, 22.258], [4.449, 8.546, 18.742], [7.745, 2.877, 24.075], [9.495, 1.73, 23.643], [9.498, 3.208, 22.262], [7.776, 1.23, 16.173], [4.094, 2.906, 18.008], [5.655, 1.652, 17.868], [7.747, 8.132, 24.071], [2.492, 0.481, 22.054], [9.502, 5.736, 22.073], [9.495, 0.483, 22.054], [2.5, 8.452, 22.251], [10.491, 1.65, 15.319], [0.746, 2.876, 24.076], [5.996, 0.479, 22.053], [9.879, 4.481, 18.314], [4.248, 4.32, 22.547], [2.48, 0.551, 19.942], [0.765, 4.407, 20.432], [5.839, 5.537, 19.859], [4.25, 8.133, 24.07], [2.449, 5.61, 19.99], [9.516, 0.264, 16.421], [0.796, 3.06, 18.716], [6.263, 7.381, 19.287], [7.702, 1.791, 19.816], [5.999, 6.984, 23.65], [2.587, 9.416, 18.708], [3.829, 6.683, 19.043], [4.147, 1.825, 19.925], [7.745, 0.435, 24.01], [4.252, 5.688, 24.022], [6.059, 9.833, 18.545], [9.422, 0.44, 12.57], [3.862, 2.996, 16.05], [4.249, 9.568, 22.533], [7.75, 4.912, 20.239], [0.768, 1.801, 20.242], [7.749, 5.688, 24.027], [4.189, 4.598, 20.536], [9.499, 8.454, 22.259], [9.213, 7.254, 18.7], [9.467, 0.716, 19.964], [5.999, 3.204, 22.256], [0.756, 5.689, 24.03], [2.495, 1.73, 23.642], [9.464, 9.85, 18.471], [5.928, 0.83, 19.909], [7.771, 8.635, 18.71], [0.694, 9.794, 20.383], [0.75, 9.57, 22.535], [0.744, 0.435, 24.01], [9.501, 6.987, 23.656], [0.747, 8.588, 18.471], [7.748, 4.322, 22.552], [0.945, 6.936, 19.883], [4.246, 2.878, 24.071], [0.753, 8.133, 24.069], [1.127, 7.16, 17.151], [4.668, 0.456, 14.827], [5.53, 4.384, 18.274], [10.528, 5.308, 14.374], [9.567, 7.121, 15.783], [9.76, 8.261, 12.4], [5.343, 5.859, 15.383], [6.963, 3.835, 14.752], [4.432, 8.514, 16.816], [2.442, 4.347, 18.35], [9.208, 3.122, 13.697], [2.301, 0.828, 15.425], [7.855, 5.541, 16.398], [6.077, 10.279, 16.312], [7.72, 3.241, 17.605], [0.767, 9.769, 16.74], [3.105, 8.534, 12.374], [3.297, 6.125, 16.394], [9.412, 9.466, 14.714], [5.178, 2.436, 14.084]]}, "run_times": ["melt and quench of 2 cells with the learned potential PET-MAD, 64 runs (164 atoms): 2,941 to 5,178 s each on 4 vCPUs (AMD EPYC, Intel Xeon).", "r²SCAN relaxation in VASP, 128 runs (164 atoms): 1,108 to 4,688 s each on 16 vCPUs (AMD EPYC, Intel Xeon).", "HSE06 single point in VASP, 4 runs (164 atoms): 1,620 to 2,258 s each on 16 vCPUs (AMD EPYC, Intel Xeon)."]}